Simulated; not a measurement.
{"formula": "SrLaCrO4", "space_group": "I4mm", "property": "relaxed structure and formation energy", "method": {"name": "r²SCAN+U (U = 1 eV on Cr)", "program": "dft", "known_error": "On oxides and halides with a U in our tests, it missed measured formation enthalpies by 0.03 eV per atom and volumes by 1% on average. Its competing phases and elements may have used any of our builds. Put on one zero, their energies agreed within 0.13 meV per atom in nine of ten, but about one magnetic run in fifty ended in another state."}, "notes": ["A learned potential took the relaxation's first steps, and DFT finished it. No distortion of lower symmetry was looked for, except any that an order of spins or orbitals brings, so the crystal may be unstable against one.", "The hull is built from a list of measured and predicted phases of these elements, in the same method. Most of those were relaxed by a learned potential and then loosely by DFT, which in a few left the potential's cell as it was.", "The energies of the metals with a U, and of O₂, F₂ and Cl₂, each have a shift that is fitted to measured formation enthalpies.", "A label such as O1 counts that element's sites, in the structure's order.", "The formation energy is relative to fcc Sr (ferromagnetic in r²SCAN, unlike the real metal; the moments lower that metal by about 8 meV per Sr atom), double hcp La, Cr's fitted energy and O₂'s fitted energy.", "Its gap is called direct or indirect in the zone of the magnetic cell, which is twice as large as the crystal's primitive cell and folds its bands.", "In our tests on oxides, the gap in r²SCAN with a U missed measured ones by 0.5 eV on average, and was about as often too wide as too narrow.", "r²SCAN+U can choose the wrong magnetic order, or give one to a crystal that really has none."], "structure": {"cell": {"a": 3.871, "c": 12.416}, "sites": [["Sr", "2a", 0, 0, 0], ["La", "2a", 0, 0, 0.2824], ["Cr", "2a", 0, 0, 0.6387], ["O", "2a", 0, 0, 0.4724], ["O", "2a", 0, 0, 0.804], ["O", "4b", 0, 0.5, 0.1458]], "relaxed_in": "r²SCAN+U (U = 1 eV on Cr)", "before_relaxation": {"source": "a calculated one, made by putting other elements into a structure from the Materials Project or the Crystallography Open Database and relaxing it with the learned potential PET-OMat", "space_group": "I4mm", "cell": {"a": 3.927, "c": 12.445}, "sites": [["Sr", "2a", 0, 0, 0], ["La", "2a", 0, 0, 0.2831], ["Cr", "2a", 0, 0, 0.6391], ["O", "2a", 0, 0, 0.4716], ["O", "2a", 0, 0, 0.8059], ["O", "4b", 0, 0.5, 0.1485]]}}, "values": {"formation_energy_eV_per_atom": -3.178, "energy_above_hull_meV_per_atom": 0, "band_gap_eV": 2.47, "gap_is_direct": false, "least_direct_gap_eV": 2.69, "density_g_per_cm3": 6.11, "volume_Å3_per_atom": 13.29, "magnetic_order": "antiferromagnetic", "kind_of_order_is_decided_in_this_method": true, "net_moment_μB_per_formula_unit": 0.0, "dimensions_of_bonding": 3, "is_polar": true, "nearest_neighbours_Å": {"Cr–O": 1.94, "La–O": 2.36, "Sr–O": 2.43}, "neighbours": {"Sr": "9 O (1 at 2.43, 4 at 2.65 and 4 at 2.76 Å)", "La": "9 O (1 at 2.36, 4 at 2.57 and 4 at 2.75 Å)", "Cr": "6 O (4 at 1.94, 1 at 2.05 and 1 at 2.06 Å) [CrO₆ octahedron]", "O1": "1 Cr at 2.06 Å, 1 La at 2.36 Å and 4 Sr at 2.76 Å", "O2": "1 Cr at 2.05 Å, 1 Sr at 2.43 Å and 4 La at 2.75 Å", "O3": "2 Cr at 1.94 Å (175° apart), 2 La at 2.57 Å and 2 Sr at 2.65 Å"}, "shortest_distances_of_other_pairs_Å": {"Sr–Cr": 3.23, "La–Cr": 3.27, "Sr–La": 3.51, "Sr–Sr": 3.87, "La–La": 3.87, "Cr–Cr": 3.87}, "lowest_mixture_of_other_formulas": [{"formula": "LaCrO3", "space_group": "Pnma", "share_of_atoms": 0.714, "formation_energy_eV_per_atom": -3.199, "structure_is_from": "the Materials Project"}, {"formula": "SrO", "space_group": "Fm-3m", "share_of_atoms": 0.286, "formation_energy_eV_per_atom": -3.05, "structure_is_from": "the Materials Project"}], "energy_above_that_mixture_meV_per_atom": -21}, "notes_on_the_results": {"notes": ["Through its 9 O, Sr shares faces with 4 Sr, 1 La and 4 Cr, edges with 4 La, and corners with 4 Sr, 4 La and 1 Cr. Through its 9 O, La shares faces with 1 Sr, 4 La and 4 Cr, edges with 4 Sr, and corners with 4 Sr, 4 La and 1 Cr. Through its 6 O, Cr shares faces with 4 Sr and 4 La, and corners with 1 Sr, 1 La and 4 Cr (Cr–O–Cr 175°).", "Another structure of this formula, one from our own calculations in space group C2/m, lies 5 meV per atom below the crystal, which counts as a tie, and has nearly the same volume.", "The relaxed crystal is itself among the listed phases, one from Alexandria.", "Occupations of the d shells' natural orbitals, out of 1 for each spin, with U = 1 eV on Cr: Cr, majority 0.98 × 3, 0.31, 0.30 and minority 0.24 × 2, 0.13, 0.11 × 2."]}, "run_times": {"relaxation_and_ground_state": ["r²SCAN+U single point, 10 runs: from 4 s (7 atoms, 100 k-points, light settings) to 42 s (14 atoms, 200 k-points, spin-polarised) on 4 vCPUs, summing to 2.3 min.", "r²SCAN+U relaxation, 2 runs (spin-polarised, 6 steps): 20 s (7 atoms, 100 k-points) and 27 s (14 atoms, 75 k-points) on 4 vCPUs (Intel Xeon).", "r²SCAN+U single point with band energies (14 atoms, 200 k-points, bands at 63 k-points, spin-polarised): 39 s on 4 vCPUs (AMD EPYC).", "r²SCAN+U single point with band energies (14 atoms, 200 k-points, bands at 9 k-points, spin-polarised): 8 s on 16 vCPUs (AMD EPYC).", "Together these used 17 vCPU-minutes."]}}